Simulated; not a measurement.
{"formula": "HfNbGa6", "space_group": "P4/mmm", "property": "electric field gradients and quadrupole couplings", "method": {"name": "r²SCAN", "program": "dft", "known_error": "In our tests on 74 crystals, 83 quadrupole couplings of various elements lay typically 10% from the measured ones, and within 25% four times in five, though small ones can be far off."}, "notes": ["The gradients are for atoms at rest. Vzz is the tensor's principal value of largest size. A coupling is the size of eQVzz/h, for the isotope's tabulated quadrupole moment Q (Stone, IAEA, INDC(NDS)-0833, 2021). A site's number counts its element's sites in the structure's order.", "Spin–orbit coupling is left out, which can move the gradients at and beside Hf. In our tests it moved some heavy elements' by next to nothing, and Bi's in Bi₂Se₃ by over half."], "caution": "Some of these results are doubtful; see the notes after them.", "values": {"sites": {"Hf": {"Vzz_1e21_V_per_m2": -2.73, "asymmetry": 0.0, "isotope": "177Hf", "quadrupole_coupling_size_MHz": 222, "highest_NQR_line_MHz": 47.6}, "Nb": {"Vzz_1e21_V_per_m2": -6.51, "asymmetry": 0.0, "isotope": "93Nb", "quadrupole_coupling_size_MHz": 50.4, "highest_NQR_line_MHz": 8.4}, "Ga1": {"Vzz_1e21_V_per_m2": 12.0, "asymmetry": 0.0, "Vzz_axis": "along c", "isotope": "69Ga", "quadrupole_coupling_size_MHz": 49.7, "highest_NQR_line_MHz": 24.9}, "Ga2": {"Vzz_1e21_V_per_m2": 13.3, "asymmetry": 0.0, "Vzz_axis": "along c", "isotope": "69Ga", "quadrupole_coupling_size_MHz": 54.9, "highest_NQR_line_MHz": 27.5}, "Ga3": {"Vzz_1e21_V_per_m2": -3.04, "asymmetry": 0.23, "Vzz_axis": "along c", "isotope": "69Ga", "quadrupole_coupling_size_MHz": 12.6, "highest_NQR_line_MHz": 6.35}}}, "structure": {"cell": {"a": 3.818, "c": 8.895}, "sites": [["Hf", "1a", 0, 0, 0], ["Nb", "1d", 0.5, 0.5, 0.5], ["Ga", "1b", 0, 0, 0.5], ["Ga", "1c", 0.5, 0.5, 0], ["Ga", "4i", 0, 0.5, 0.2538]], "relaxed_in": "r²SCAN", "starting_structure": "a calculated one, made by putting other elements into a structure from the Materials Project or the Crystallography Open Database and relaxing it with the learned potential PET-OMat"}, "ground_state": {"method": "r²SCAN", "program": "dft", "energy_above_hull_meV_per_atom": 0, "magnetic_order": "none"}, "notes_on_the_results": {"notes": ["By Löwdin's projections, Ga1's p orbital along the axis of Vzz holds 0.49 electrons, and the two across it 0.73 each on average; Ga2's p orbital along the axis of Vzz holds 0.49 electrons, and the two across it 0.76 each on average; Ga3's p orbital along the axis of Vzz holds 0.77 electrons, and the two across it 0.68 each on average. These counts move charge from anions to cations, so they compare only between sites with like neighbours, and to about 0.03 electron. In our tests such counts followed large changes of a gradient, but not always those of about 10%.", "At Hf and Nb, a coarser mesh of k-points may change the gradient by up to a quarter, or by 0.04 × 10²¹ V/m² where it is small."]}, "run_times": {"this_property": ["r²SCAN single point with electric field gradients (8 atoms, 3,072 k-points): 15 s on 16 vCPUs (AMD EPYC).", "r²SCAN single point with electric field gradients (8 atoms, 1,440 k-points): 30 s on 4 vCPUs (AMD EPYC).", "r²SCAN single point (8 atoms, 648 k-points): 23 s on 4 vCPUs (AMD EPYC).", "Together these used 7.5 vCPU-minutes."]}}